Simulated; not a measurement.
{"formula": "La11V4O26", "space_group": "P-1", "property": "Bader charges", "method": {"name": "r²SCAN+U (U = 1 eV on V), with Bader's analysis of the density", "program": "our DFT code", "known_error": "In our tests on over 100 crystals, our DFT code's and VASP's mean charges of an element differed by 0.01 e in the median, and by about 0.3 e at most, in perchlorates, where our DFT code's match a calculation with all the electrons."}, "notes": ["Sites are numbered by element in the order of the structure's list, and are given only where an element's atoms differ by 0.05 e or more.", "A Bader charge is not an oxidation state: in a salt it's usually smaller, and in an alloy it also counts how the atoms share the space.", "Our own script averages the atoms' charges, and gives any maximum of the density on a bond between two like atoms of a non-metal or metalloid to those atoms.", "Electrons between the atoms, as in an electride, count as an atom's unless the density has a maximum there.", "The remaining notes are on the crystal's structure and ground state.", "r²SCAN+U can choose the wrong magnetic order, or give one to a crystal that really has none.", "A U can give moments to a compound with one d electron that really has none, as it does the metal SrVO₃, and VO₂, whose ions really pair."], "caution": "The crystal's structure or ground state is in some doubt; see the notes after the results.", "values": {"mean_charges_e": {"La": 2.17, "V": 2.21, "O": -1.26}, "charges_of_unlike_sites_e": {"La1": 2.15, "La2": 2.19, "La3": 2.16, "La4": 2.21, "La5": 2.14, "La6": 2.15, "V1": 2.17, "V2": 2.26, "O1": -1.39, "O2": -1.15, "O3": -1.13, "O4": -1.23, "O5": -1.23, "O6": -1.21, "O7": -1.34, "O8": -1.25, "O9": -1.18, "O10": -1.13, "O11": -1.38, "O12": -1.35, "O13": -1.36}, "mean_basin_volumes_Å3": {"La": 19.1, "V": 8.0, "O": 16.0}}, "structure": {"cell": {"a": 7.085, "b": 10.19, "c": 10.285, "alpha": 77.72, "beta": 71.59, "gamma": 69.95}, "sites": [["La", "1a", 0, 0, 0], ["La", "2i", 0.0885, 0.6545, 0.8397], ["La", "2i", 0.2199, 0.0156, 0.5951], ["La", "2i", 0.3238, 0.3635, 0.3412], ["La", "2i", 0.3766, 0.0291, 0.1934], ["La", "2i", 0.48, 0.6694, 0.0464], ["V", "2i", 0.0985, 0.318, 0.8075], ["V", "2i", 0.2219, 0.7276, 0.4567], ["O", "2i", 0.0152, 0.9058, 0.7995], ["O", "2i", 0.0188, 0.4627, 0.6963], ["O", "2i", 0.0308, 0.2704, 0.4989], ["O", "2i", 0.103, 0.7355, 0.0642], ["O", "2i", 0.1746, 0.392, 0.9158], ["O", "2i", 0.196, 0.9056, 0.406], ["O", "2i", 0.2663, 0.2736, 0.1684], ["O", "2i", 0.2684, 0.1552, 0.7519], ["O", "2i", 0.3238, 0.6841, 0.5974], ["O", "2i", 0.3607, 0.6311, 0.3242], ["O", "2i", 0.3619, 0.9199, 0.0095], ["O", "2i", 0.443, 0.5797, 0.8663], ["O", "2i", 0.4503, 0.1078, 0.3851]], "relaxed_in": "r²SCAN+U (U = 1 eV on V)", "starting_structure": "a calculated one from the Materials Project"}, "ground_state": {"method": "r²SCAN+U", "program": "our DFT code", "energy_above_hull_meV_per_atom": 0, "magnetic_order": "ferromagnetic", "kind_of_order_is_decided_in_this_method": false}, "notes_on_the_results": {"notes": ["The remaining notes are on the crystal's structure and ground state.", "The magnetic order is undecided, since the lowest states are too close to rank with confidence.", "The ground state's Fermi level lies less than 0.1 eV above a gap of about 2.6 eV, with 1 electron between them for every 41 atoms, and less than 0.1 eV below a gap of about 0.7 eV, with 1 hole between them for every 41 atoms. A functional without exact exchange, or a high symmetry, can spread out a carrier that the real crystal traps.", "The crystal comes out as a metal with its U, which suits insulators: a U favours moments, and an order of charges or orbitals that would open a gap can be missed."]}, "run_times": {"this_property": ["Our DFT code, r²SCAN+U single point with Bader charges (41 atoms, 144 k-points, spin-polarised): 3.9 min on 32 vCPUs (AMD EPYC)."]}}